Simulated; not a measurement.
{"formula": "Hf3Zr3CoGa2", "space_group": "P-62m", "property": "magnetic ordering temperature, exchange couplings and magnons", "method": {"name": "r²SCAN linear response, with a classical Monte Carlo", "program": "The DFT code and UppASD 6.0.2"}, "notes": ["The spins are turned slightly, with all the electrons free to relax, and the energy is mapped on E = −Σ J e·e over pairs of unit vectors, so a positive J favours parallel spins.", "The Curie–Weiss temperature is much rougher than an ordering temperature, and can have the wrong sign where couplings compete.", "A coupling's neighbours are the number of such pairs that an atom of its first site has, on average.", "The values leave out spin–orbit coupling.", "The remaining notes are on the crystal's structure and ground state.", "r²SCAN puts the magnetic metals Cr, Fe and Co too low in energy beside many of their compounds, so one that has been made can seem unstable, most of all where that element is among its competing phases."], "caution": "Some of these results are doubtful; see the notes after them.", "values": {"curie_temperature_K": 9.2, "mean_field_temperature_K": 11, "curie_weiss_temperature_K": 10, "model_keeps_the_order": true, "magnon_bandwidth_meV": 48, "mean_spins_with_what_they_induce_μB": {"Zr": 0.26, "Co": 0.14}, "chief_couplings": [{"pair": "Zr–Co", "distance_Å": 3.13, "neighbours": 1, "J_meV": 0.24}, {"pair": "Zr–Co", "distance_Å": 4.6, "neighbours": 2, "J_meV": 0.06}, {"pair": "Zr–Zr", "distance_Å": 3.37, "neighbours": 2, "J_meV": -0.15}, {"pair": "Zr–Zr", "distance_Å": 4.09, "neighbours": 4, "J_meV": -0.03}, {"pair": "Zr–Zr", "distance_Å": 5.3, "neighbours": 8, "J_meV": 0.18}, {"pair": "Zr–Zr", "distance_Å": 6.73, "neighbours": 2, "J_meV": 0.24}, {"pair": "Co–Co", "distance_Å": 3.37, "neighbours": 2, "J_meV": 0.22}]}, "structure": {"cell": {"a": 7.762, "c": 3.366}, "sites": [["Hf", "3f", 0.2456, 0, 0], ["Zr", "3g", 0.5963, 0, 0.5], ["Co", "1b", 0, 0, 0.5], ["Ga", "2c", "1/3", "2/3", 0]], "relaxed_in": "r²SCAN", "starting_structure": "a calculated one from the Open Quantum Materials Database"}, "ground_state": {"method": "r²SCAN", "program": "dft", "energy_above_hull_meV_per_atom": 13, "magnetic_order": "ferromagnetic", "kind_of_order_is_decided_in_this_method": false}, "notes_on_the_results": {"notes": ["No d or f shell in it has a moment of over 0.25 μB, so the model takes the atoms with the largest moments for its spins. Such moments needn't act as rigid spins, so its temperatures may be far off.", "In this calculation it is a metal. The moment on Hf (0.12 μB) counts as induced, and not as a spin. Induced moments are by Hirshfeld's partitioning.", "All of one atom's couplings add up to: Zr +2.83, Co +2.94 meV. The model fades them out between 12 and 24 Å, and each sum is of the faded ones, though the chief couplings are given whole. Couplings that aren't listed change these sums markedly.", "In the model this order is stable against every small turn, so no spiral, canting or other order lies lower. But the DFT code, with all the couplings that its k-mesh gives and none faded out, warned that the order is unstable. So it is doubtful that the order holds, though the model keeps it.", "Moments this small change their size as they turn, which the model leaves out, so the temperatures may be wrong by a factor of two or more. Couplings that oppose this order cancel 32% of those that favour it. The Monte Carlo's figure is sensitive to errors in that share.", "The magnons are from linear spin-wave theory without anisotropy, and the stiffness D of ħω = Dq² is 40 meV Å², the geometric mean of three principal values that run from 16 to 250. That is an exchange stiffness A of 0.09 pJ/m. But the long waves depend too much on distant couplings for that to be given as a value. The higher magnons would be broadened by the electrons' spin flips. The model holds these small moments at a fixed size, so its magnons may be far off.", "The response is on a k-mesh of 735 points, with a smearing of 0.1 eV.", "A metal's distant couplings converge slowly. In our test on 142 metals of up to 16 atoms, by the force theorem, a k-mesh 1.5 times as fine, with the couplings faded out by 36 Å, changed the mean-field temperature by a median 1%. It changed those stiffnesses and magnon speeds that we would give as values by a median 3%, and one in ten by over 14%, and it reversed the order's stability against small turns in 9 of the metals.", "The remaining notes are on the crystal's structure and ground state.", "The magnetic order is undecided, since the lowest states are too close to rank with confidence. DFT often gives a metal weak moments that the real one lacks, so this one's may not be real."]}, "run_times": {"this_property": ["r²SCAN single point (9 atoms, 128 k-points, spin-polarised, light settings): 20 s on 4 vCPUs (AMD EPYC).", "r²SCAN single point with exchange couplings (9 atoms, 735 k-points, spin-polarised): 25 min on 60 vCPUs (Intel Xeon).", "UppASD, classical Heisenberg Monte Carlo temperature scan with the model's ground state and spin waves (4 spins and 2,614 couplings per cell, supercells of some thousands of spins): 7.5 min on 2 vCPUs (AMD EPYC).", "Together these used 25 vCPU-hours."]}}